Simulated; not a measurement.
{"formula": "K3AuO", "space_group": "Pm-3m", "property": "Seebeck coefficient against doping and temperature", "of": {"carriers": "holes"}, "method": {"name": "Boltzmann equation at a constant relaxation time, on HSE06's bands with spin–orbit coupling, as our own script fitted them to its levels and r²SCAN's", "program": "The DFT code and BoltzTraP2 26.3.1", "known_error": "In our tests on 16 doped crystals with gaps under 1 eV in r²SCAN, it missed 66 measured coefficients by 20 μV/K in the median, and nine in ten by under 70."}, "notes": ["BoltzTraP2 interpolated the bands from 123 k-points that symmetry leaves distinct, and misses further points near the edges by about 1 meV.", "Each mass is that of one parabolic band with as many holes and the same conductivity or Seebeck coefficient.", "While one sign of carrier conducts, the coefficient depends on how the relaxation time changes with energy, and not on its length. The second set of values has scattering in proportion to the density of states, which in doped crystals missed measurements by more, nearly always falling short, and sometimes had the wrong sign.", "Doping only moves the Fermi level in the static crystal's bands, which is crude at 10²¹ per cm³. Phonon drag and polarons are left out, and whether the crystal can be so doped or so heated isn't calculated."], "caution": "Some of these results are doubtful; see the notes after them.", "values": {"net_doping_per_cm3": [1e+18, 1e+19, 1e+20, 1e+21], "seebeck_coefficient_microvolt_per_K": {"300 K": [787, 589, 392, 206], "600 K": [856, 657, 459, 261], "900 K": [819, 681, 484, 284]}, "seebeck_coefficient_with_scattering_by_density_of_states_microvolt_per_K": {"300 K": [704, 507, 315, 162], "600 K": [840, 641, 444, 257], "900 K": [146, 677, 491, 296]}, "conductivity_over_relaxation_time_1e18_per_ohm_m_s": {"300 K": [0.011, 0.11, 1.1, 12], "600 K": [0.012, 0.12, 1.2, 12], "900 K": [0.012, 0.12, 1.2, 12]}, "undoped_seebeck_coefficient_microvolt_per_K": {"900 K": -540}, "undoped_seebeck_coefficient_with_scattering_by_density_of_states_microvolt_per_K": {"900 K": -775}, "undoped_conductivity_over_relaxation_time_1e18_per_ohm_m_s": {"900 K": 0.0058}, "undoped_carriers_of_each_sign_per_cm3": {"900 K": 7.8e+16}, "fermi_level_below_the_valence_band_top_eV": {"300 K": [-0.16, -0.1, -0.04, 0.03], "600 K": [-0.38, -0.26, -0.14, -0.01], "900 K": [-0.62, -0.44, -0.26, -0.07]}, "conductivity_mass_in_electron_masses": {"300 K": [2.5, 2.5, 2.5, 2.4], "600 K": [2.4, 2.4, 2.4, 2.4], "900 K": [2.4, 2.4, 2.4, 2.4]}, "seebeck_mass_in_electron_masses": {"300 K": [9.7, 9.7, 9.8, 10], "600 K": [8.3, 8.3, 8.2, 8.0], "900 K": [6.7, 6.7, 6.6, 6.4]}, "highest_power_factor_over_relaxation_time_1e10_W_per_m_K2_s": {"300 K": 50, "600 K": 81, "900 K": 94}, "doping_at_that_power_factor_per_cm3": {"300 K": 1e+21, "600 K": 1e+21, "900 K": 1e+21}, "seebeck_coefficient_at_that_power_factor_microvolt_per_K": {"300 K": 206, "600 K": 261, "900 K": 284}, "gap_of_these_bands_eV": 1.39}, "structure": {"cell": {"a": 5.177}, "sites": [["K", "3c", 0, 0.5, 0.5], ["Au", "1a", 0, 0, 0], ["O", "1b", 0.5, 0.5, 0.5]], "relaxed_in": "r²SCAN+rVV10", "starting_structure": "a measured one from the Crystallography Open Database"}, "ground_state": {"method": "r²SCAN+rVV10", "program": "dft", "energy_above_hull_meV_per_atom": 31, "magnetic_order": "none"}, "notes_on_the_results": {"notes": ["The bands are r²SCAN's, corrected by a fit to HSE06's own levels at 55 k-points. Near the edges the fit misses a point that is left out of it by about 2 meV, on average.", "The bands have a gap of 1.39 eV, against a gap of 0.62 eV in r²SCAN with spin–orbit coupling.", "Within 0.3 eV of their top, the valence bands have maxima at Γ (one valley, shared by 2 bands) and at Γ (one valley, 0.03 eV lower).", "The undoped crystal's own electrons and holes change the coefficient by 10 μV/K or more up to 10¹⁸ per cm³ at 900 K, and the second set's often at heavier doping and lower temperature too. Those values hang on the gap, and on giving electrons and holes the same relaxation time.", "The undoped values hang on the gap, and the coefficient above all on the assumption that electrons and holes have the same relaxation time. At 900 K they hold only for a perfect crystal, since a real one's defects can outnumber so few carriers. At 300 and 600 K the gap is too wide for the sums to give them.", "The highest power factor is sought among the dopings of 10¹⁷ to 10²¹ per cm³ that give the coefficient the carriers' own sign, and leave the Fermi level within 0.5 eV of the gap. At 300, 600 and 900 K it is still rising at one of those limits.", "The remaining notes are on the crystal's structure and ground state.", "Learned potentials relaxed some other structures of this formula and put them higher, and DFT didn't calculate them, so one may still be lower.", "In our tests on compounds of Rh, Ir, Pd, Pt or Au with oxygen or a halogen, so narrow a gap in r²SCAN+rVV10 was typically 45 to 65% narrower than HSE06's, which may itself be too wide."]}, "run_times": {"this_property": ["r²SCAN single point, 2 runs (5 atoms): 5 s (5×5×5 k-mesh) and 6 s (7×7×7 k-mesh) on 4 vCPUs (AMD EPYC).", "r²SCAN single point with band energies, 2 runs (5 atoms, 256 k-points): 8 s (bands at 45 k-points) and 8 s (bands at 6 k-points) on 4 vCPUs (AMD EPYC).", "r²SCAN+SOC single point with band energies, 4 runs (5 atoms, 128 k-points): from 12 s (bands at 8 k-points) to 23 s (bands at 29 k-points) on 4 vCPUs (Intel Xeon), summing to 64 s.", "r²SCAN+SOC single point with band energies (5 atoms, 128 k-points, bands at 103 k-points): 14 s on 16 vCPUs (Intel Xeon).", "Gaussian-process model of a hybrid's correction to the bands, 3 runs: 2 s each on 4 vCPUs (AMD EPYC), summing to 6 s.", "HSE06+SOC single point with band energies, 2 runs (5 atoms, 54 k-points, light settings): 25 s (bands at 27 k-points) and 81 s (bands at 20 k-points) on 16 vCPUs.", "BoltzTraP2, band interpolation and Boltzmann transport (5 atoms, 5 bands, 123 irreducible k-points): 4 s on 4 vCPUs (AMD EPYC).", "BoltzTraP2, band interpolation and search for valleys (5 atoms, 5 bands, 123 irreducible k-points): 2 s on 4 vCPUs (AMD EPYC).", "Together these used 39 vCPU-minutes."]}}